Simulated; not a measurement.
{"material": "amorphous As₁₄Ge₁₁Se₄₈Te₂₇", "nominal_atomic_percent": {"As": 14.0, "Ge": 11.0, "Se": 48.0, "Te": 27.0}, "how_its_cells_were_made": "A learned potential (a NEP) cooled 6 melts of about 100 atoms (starting temperature 1200 K) at 0.7 K/ps, under 0.3 GPa, and another, PET-MAD, annealed them. VASP, in r²SCAN+rVV10 without spin, then relaxed each glass's atoms and volume at 0 K. The melts were cooled under a load, which was chosen to bring six trial glasses near their measured densities. So fast a quench leaves more disorder than a real glass has, and the composition may really crystallise or unmix.", "cell": "Number 3 of 6. One cell's values scatter about the glass's.", "atoms_in_the_cell": {"As": 14, "Ge": 11, "Se": 48, "Te": 27}, "structure": {"method": "A learned potential's quench, last relaxed in r²SCAN+rVV10 by our DFT code.", "cubic_cell_side_angstrom": 14.735, "positions_angstrom": {"As": [[5.25, 1.61, 8.79], [5.27, 4.26, 13.46], [2.61, 3.62, 8.5], [4.53, 10.72, 9.92], [5.54, 13.02, 7.39], [13.96, 7.61, 2.6], [14.34, 6.04, 11.98], [10.36, 1.18, 4.36], [13.7, 7.76, 13.74], [12.4, 1.68, 9.42], [12.22, 8.77, 7.18], [8.09, 13.83, 10.4], [12.87, 10.91, 4.24], [11.35, 7.97, 11.25]], "Ge": [[2.47, 2.84, 12.23], [8.21, 10.18, 2.52], [12.71, 14.26, 2.74], [8.1, 5.92, 14.72], [9.95, 0.48, 11.36], [2.25, 10.3, 12.66], [5.8, 0.93, 5.26], [10.69, 11.94, 9.17], [1.85, 12.11, 0.36], [10.42, 8.63, 0.11], [5.72, 0.96, 12.38]], "Se": [[8.74, 4.72, 12.77], [7.2, 0.28, 3.48], [1.23, 14.35, 0.87], [2.76, 7.99, 13.04], [12.49, 1.81, 3.4], [11.81, 6.7, 0.07], [8.31, 8.16, 13.9], [0.56, 7.02, 0.71], [3.81, 11.71, 13.77], [10.06, 2.31, 9.84], [14.1, 9.75, 5.95], [5.07, 8.37, 9.73], [9.87, 13.83, 8.04], [4.22, 13.94, 5.58], [13.46, 14.11, 0.5], [4.69, 3.02, 4.96], [5.82, 5.55, 0.65], [2.97, 4.09, 14.21], [14.09, 13.02, 4.28], [0.01, 6.68, 7.93], [10.75, 7.76, 5.47], [8.0, 9.71, 6.54], [6.73, 2.21, 10.62], [12.3, 14.73, 11.15], [14.31, 4.27, 13.61], [10.43, 13.74, 3.12], [4.02, 11.13, 7.59], [2.32, 11.11, 2.52], [2.15, 10.75, 10.34], [10.89, 10.79, 7.09], [9.39, 5.51, 1.91], [0.73, 1.2, 9.17], [7.09, 1.13, 7.26], [0.24, 11.02, 13.72], [11.2, 10.38, 13.45], [3.36, 0.65, 12.08], [12.18, 5.75, 10.9], [6.18, 2.2, 14.34], [8.82, 11.52, 10.62], [6.58, 8.43, 2.29], [4.43, 14.12, 9.23], [6.72, 13.57, 12.47], [14.12, 10.02, 2.32], [2.11, 7.42, 8.72], [12.7, 11.82, 10.48], [3.32, 4.41, 10.66], [0.12, 2.39, 12.32], [10.35, 9.2, 2.41]], "Te": [[7.78, 11.47, 4.75], [6.14, 7.87, 6.26], [0.55, 3.49, 5.69], [4.61, 12.25, 2.55], [7.79, 11.86, 0.57], [13.37, 9.34, 10.14], [4.16, 14.56, 1.24], [1.02, 6.72, 4.34], [3.43, 7.2, 3.12], [3.99, 9.1, 5.07], [8.56, 4.74, 6.7], [8.37, 5.66, 9.29], [0.01, 4.17, 8.74], [3.49, 5.8, 7.3], [12.14, 5.79, 4.79], [5.16, 8.22, 12.27], [12.27, 0.06, 7.24], [9.47, 8.14, 9.35], [1.0, 2.52, 3.07], [0.43, 0.81, 6.71], [9.64, 0.97, 13.92], [3.72, 2.85, 2.62], [8.47, 2.45, 2.87], [7.62, 6.63, 3.73], [10.73, 3.41, 13.67], [11.09, 3.74, 6.5], [10.5, 12.3, 0.24]]}}, "density": {"method": "The volume that VASP's r²SCAN+rVV10 gave after the learned potential's quench.", "known_error": "It was about 4% under the measured density in 32 chalcogenide glasses and films.", "g_per_cm3": 4.71}, "thermal_conductivity": {"method": "Calculated by the harmonic theory of Allen and Feldman, in r²SCAN+rVV10 without spin, by our plane-wave PAW DFT code. That relaxed the cell's atoms again at its volume, to 0.003 eV/Å, and found its force constants by perturbation theory, at 300 eV and Γ. They were interpolated to 4×4×4 wavevectors. The long-ranged forces of the Born charges are left out in this cell, where the filled and empty levels at that k-point, which may be a defect's, lie within 0.5 eV, and the levels there are smeared by 0.05 eV. A mode's diffusivity sums its couplings to the others by the heat flux, and we gave that sum's delta function a Gaussian's standard deviation of 0.34 meV, which is four spacings of the lower half of the modes. The modes have Bose–Einstein statistics, and the structure is frozen at every temperature. Anharmonicity, the long free paths of sound waves, any electrons' heat and a film's interfaces are left out.", "known_error": "It usually reads low, and it failed its check on changes. For about 35 chalcogenide glasses and films at room temperature, it gave a median of about 0.75 of the measured value, and 0.6 to 1.15 for eight in ten. Most bulk selenides read about 0.7, as did Ge₂Sb₂Te₅, the best-measured film, while one laboratory's films and two Te-rich glasses mostly read high. It followed the changes among bulk Ge–Ga–Se glasses, but among like tellurides it did worse than assuming none. Other temperatures are unchecked, and many such glasses soften or crystallise below 600 K.", "at_300_k_w_per_m_k": 0.124, "along_x_y_and_z_at_300_k_w_per_m_k": [0.127, 0.12, 0.125], "by_temperature_w_per_m_k": {"100 K": 0.116, "150 K": 0.121, "200 K": 0.123, "250 K": 0.123, "300 K": 0.124, "400 K": 0.125, "500 K": 0.125, "600 K": 0.125}}, "run_times": ["r²SCAN+rVV10 relaxation, perturbation theory and Allen–Feldman sums in our DFT code (100 atoms): 1,017 s on 16 vCPUs (AMD EPYC)."]}